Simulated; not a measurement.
{"formula": "Li4Be3(PO4)3Cl", "space_group": "P-43n", "property": "electronic permittivity and Born charges", "method": {"name": "HSE06 perturbation theory, with the ions held, on the structure from r²SCAN", "program": "dft", "known_error": "In our tests of HSE06 on 19 crystals without moments, the electronic permittivity was typically 2% from the measured one, and at worst 35% too low."}, "notes": ["The indices and the reflectance, at normal incidence, hold well below the gap and above the vibrations, and the polarisability is by Clausius and Mossotti's relation.", "Tensors have x along a and y in the plane of a and b, and a Born tensor is that of the atom at its site's listed position, with a row for each direction of the field.", "The structure's stability wasn't tested in HSE06.", "The remaining notes are on the crystal's structure and ground state.", "The gap in r²SCAN is typically 20 to 30% too narrow, by our tests."], "values": {"electronic_permittivity": 2.38, "refractive_index": 1.54, "principal_refractive_indices": [1.542, 1.542, 1.542], "birefringence": 0.0, "reflectance_below_the_gap": 0.045, "electronic_polarisability_Å3_per_formula_unit": 19.3, "electronic_permittivity_tensor": [[2.38, 0, 0], [0, 2.38, 0], [0, 0, 2.38]], "born_charges_e": [{"site": "Li", "mean": 1.07, "tensor": [[1.07, -0.02, 0.04], [0.04, 1.07, -0.02], [-0.02, 0.04, 1.07]]}, {"site": "Be", "mean": 1.95, "tensor": [[2.22, 0, 0], [0, 1.82, 0.26], [0, -0.26, 1.82]]}, {"site": "P", "mean": 3.42, "tensor": [[3.61, 0, 0], [0, 3.33, -0.19], [0, 0.19, 3.33]]}, {"site": "O", "mean": -1.62, "tensor": [[-1.37, 0.18, 0.11], [0.23, -1.79, -0.64], [0.05, -0.67, -1.7]]}, {"site": "Cl", "mean": -0.99}]}, "structure": {"cell": {"a": 8.013}, "sites": [["Li", "8e", 0.1745, 0.1745, 0.1745], ["Be", "6c", 0.25, 0.5, 0], ["P", "6d", 0.25, 0, 0.5], ["O", "24i", 0.085, 0.3649, 0.6434], ["Cl", "2a", 0, 0, 0]], "relaxed_in": "r²SCAN", "starting_structure": "a measured one from the Crystallography Open Database"}, "ground_state": {"method": "r²SCAN", "program": "dft", "energy_above_hull_meV_per_atom": 0, "magnetic_order": "none"}, "run_times": {"this_property": ["HSE06 single point (46 atoms, 2×2×2 k-mesh): 15 s on 16 vCPUs (AMD EPYC).", "HSE06 DFPT permittivity and Born charges with their ground state (46 atoms, 2×2×2 k-mesh, further k-points of its own for the field's response): 50 s on 32 vCPUs (AMD EPYC).", "Together these used 31 vCPU-minutes."]}}